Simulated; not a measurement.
{"formula": "CrSn(PO4)2", "space_group": "P2_1/m", "property": "magnetic ground state among collinear orders", "method": {"name": "r²SCAN+U (U = 1 eV on Cr)", "program": "dft", "known_error": "On oxides and halides with a U in our tests, it told rightly whether a magnet has a net moment or is an antiferromagnet in 158 of 184, missed measured ordered moments by 0.3 μB on average, and gave an order to 10 of 11 that really have none. Its competing phases and elements may have used one too. Put on one zero, their energies agreed within 0.13 meV per atom in nine of ten, but about one magnetic run in fifty ended in another state."}, "notes": ["The moments are spins alone, and a site's is that within a sphere whose radius is about 0.4 of its atom's shortest bond.", "The values with spin–orbit coupling rest on a further run, with no atom moved and the spins started along c. All the others leave it out.", "In our tests on oxides, the gap in r²SCAN with a U missed measured ones by 0.5 eV on average, and was about as often too wide as too narrow."], "caution": "Some of these results are doubtful; see the notes after them.", "values": {"magnetic_order": "antiferromagnetic", "kind_of_order_is_decided_in_this_method": true, "net_moment_μB_per_formula_unit": 0.0, "site_moments_μB": {"Cr": [3.09, -3.09]}, "with_spin_orbit": {"sizes_of_spin_moments_μB": {"Cr": 3.09}}, "without_it_on_the_same_k_points": {"sizes_of_spin_moments_μB": {"Cr": 3.09}}, "list_of_orders": [{"order": "the ground state's order (spins opposed in all of the Cr–Cr pairs at 4.93 Å, half at 5.35 Å and half at 6.46 Å)", "energy_meV_per_magnetic_atom": -2.0}, {"order": "spins opposed in all of the Cr–Cr pairs at 4.93 Å, none at 5.35 Å and all at 6.46 Å", "energy_meV_per_magnetic_atom": -1.7}, {"order": "spins opposed in all of the Cr–Cr pairs at 4.93 Å, none at 5.35 Å and none at 6.46 Å", "energy_meV_per_magnetic_atom": -1.6}, {"order": "spins opposed in all of the Cr–Cr pairs at 4.93 Å, all at 5.35 Å and all at 6.46 Å", "energy_meV_per_magnetic_atom": -1.4}, {"order": "parallel spins", "energy_meV_per_magnetic_atom": 0}]}, "structure": {"cell": {"a": 4.934, "b": 6.034, "c": 9.96, "beta": 91.54}, "sites": [["Cr", "2e", 0.0912, 0.25, 0.2181], ["Sn", "2e", 0.4387, 0.25, 0.7174], ["P", "2e", 0.6085, 0.25, 0.4087], ["P", "2e", 0.8823, 0.25, 0.904], ["O", "2e", 0.1834, 0.25, 0.8701], ["O", "2e", 0.3051, 0.25, 0.3895], ["O", "2e", 0.6856, 0.25, 0.5597], ["O", "2e", 0.8532, 0.25, 0.053], ["O", "4f", 0.2741, 0.5554, 0.1687], ["O", "4f", 0.2556, 0.5457, 0.6591]], "relaxed_in": "r²SCAN+U (U = 1 eV on Cr)", "starting_structure": "a calculated one from the Materials Project"}, "ground_state": {"method": "r²SCAN+U", "program": "dft", "energy_above_hull_meV_per_atom": 95}, "notes_on_the_results": {"notes": ["By their coarse meshes of k-points, the list's energies can be several meV off.", "Spins are opposed in all of the Cr–Cr pairs at 4.93 Å and in half at 5.35 Å. The spins form (112) layers 1.3 to 1.7 Å apart, two up and two down.", "This is the lowest state found from ten collinear starts. The list's distances and energies, per Cr, are from rougher runs with fewer k-points, on the structure relaxed from parallel spins. With the full k-points, and relaxed only where that promised a gain, this state lies 2.0 meV per Cr below parallel spins. Relaxing this order promised next to no gain, so its structure is the one to which the parallel start relaxed. The list leaves out further states, from −1.4 up.", "The electrons with a U may settle in several states, and this is the lowest that a search found in this cell."]}}